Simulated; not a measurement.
{"formula": "Eu3VO6", "space_group": "Cmc2_1", "property": "band gap", "method": {"name": "HSE06, without phonons or spin–orbit coupling", "program": "dft", "known_error": "In our tests HSE06 and r²SCAN disagreed on which magnets are half-metals, as on Co₂MnSi and Co₂FeSi, and we have no test of one spin's gap against measurement."}, "notes": ["HSE06 exaggerates a metal's splitting of the spins, and can make a half-metal of one that really has no such gap, or no moments.", "The calculation keeps the crystal's symmetry, so it could miss a gap that needs orbitals or charges to order, or atoms to pair.", "The remaining notes are on the crystal's structure and ground state.", "r²SCAN can make the volume of a compound of divalent Eu 5% too small. It also binds trivalent Eu too weakly, by about 0.6 eV for each Eu atom beyond its usual error, in our test against measurement.", "r²SCAN can choose the wrong magnetic order in a metal."], "caution": "The crystal's structure or ground state is in some doubt; see the notes after the results.", "structure": {"cell": {"a": 9.215, "b": 11.691, "c": 5.65}, "sites": [["Eu", "4a", 0, 0.0985, 0], ["Eu", "8b", 0.1976, 0.3994, 0.0296], ["V", "4a", 0, 0.3073, 0.5724], ["O", "4a", 0, 0.2922, 0.2646], ["O", "4a", 0, 0.4494, 0.6687], ["O", "8b", 0.1472, 0.245, 0.7129], ["O", "8b", 0.1595, 0.011, 0.2667]], "relaxed_in": "r²SCAN", "starting_structure": "a guess, made by putting other elements into another crystal's structure, and relaxing or resizing it with learned potentials"}, "values": {"band_gap_eV": 0.0, "gap_of_one_spin_eV": 5.7}, "ground_state": {"method": "r²SCAN", "program": "dft", "energy_above_hull_meV_per_atom": 0, "band_gap_eV": 0.0, "magnetic_order": "ferromagnetic"}, "notes_on_the_results": {"notes": ["It is a half-metal in HSE06: the minority spin has a gap of 5.70 eV, with the Fermi level about 3.4 eV above the gap's lower edge.", "In r²SCAN it is a half-metal too.", "The remaining notes are on the crystal's structure and ground state.", "Its Eu has a moment of about 6 μB, which marks it as trivalent, or nearly so. The real trivalent ion has no moment in its ground state, since its orbital moment, which is left out here, cancels its spin. r²SCAN also puts its one empty majority-spin 4f level at or just above the Fermi level, which closes any real gap or makes it far too narrow.", "r²SCAN puts europium's filled 4f states too high, which often closes a gap, and then makes its magnetic order unreliable. In that functional the crystal's electrons nearly fill whole bands, so the real one may well be a semiconductor."]}, "run_times": {"this_property": ["HSE06 single point with band energies (20 atoms, 54 k-points, bands at 13 k-points, spin-polarised): 84 min on 16 vCPUs (AMD EPYC).", "HSE06 single point with band energies (20 atoms, 54 k-points, bands at 13 k-points, spin-polarised): 80 min on 32 vCPUs (Intel Xeon).", "PBEsol+U single point, 2 runs (20 atoms, 8 k-points, spin-polarised): 30 to 32 s each on 4 vCPUs (AMD EPYC).", "PBEsol+U search for the lowest filling of the orbitals (20 atoms, 8 k-points, spin-polarised, light settings): 1.7 min on 4 vCPUs (AMD EPYC).", "Together these used 65 vCPU-hours."]}}